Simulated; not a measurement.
{"material": "amorphous SiO₂/largely crystalline HfO₂ with an oxide layer of 50% Eu and 50% Rb", "family": "dipole layers between amorphous silica and largely crystalline hafnia", "design": {"dopant": "Eu", "codopant": "Rb", "share": 50}, "added_cations_1e14_per_cm2": {"Eu": 3.63, "Rb": 3.63}, "method": "Learned potentials made this structure. NEP89 quenched the two films, and PET-MAD relaxed them, and then, with every mass set to 25 u, melted the middle of the stack at 5000 K, held it at 3200 K for 4.5 ps, cooled it to 1400 K in 9 ps and then to 100 K, and relaxed it. r²SCAN in VASP at 420 eV (PAW, Γ point, dipole correction) then relaxed it for up to 12 steps, towards 0.12 eV/Å. Atoms tagged 0 stayed where the potentials put them, and those tagged 2 moved as one body. A threshold shift is the vacuum step of a blank, which is the same stack with a layer of HfO₂, less this stack's. The learned potential is poor for open 4f shells, so it melted Y in place of Eu, and only the DFT relaxation tells the two apart. There Eu is trivalent, with its 4f electrons held in the core, so their levels are left out of the gap. Our DFT code has no PAW file of Eu, Gd or Yb with 4f in the core, so VASP calculated these cells. The undoped ones are our DFT code's.", "check_against_measurements": "This method missed its check: for six elements, differences between mean shifts were 0.32 V off, where 0.25 was allowed and predicting no change gives 0.44. That supports a large change's direction, and not its size. The other quantities are unchecked. No measured shift was compared for Eu. No measured shift was compared for Rb.", "limits": "There is no silicon channel, gate metal or fixed charge, and the layer was put at the interface by hand. The potentials have no explicit long-range electrostatics. PET-MAD's energies favour large dipoles more than r²SCAN's do, so it probably exaggerates differences between layers. The slab's free faces can set its gap. The melt's height is fixed by an assumed volume for each oxide, which the added thickness mostly repeats.", "note": "This is one small glass. Its step scatters from glass to glass by 0.6 to 1.2 V, depending on the layer, so only the mean of many is a prediction. A state's shares are of its weight inside VASP's PAW spheres, and another division would give other shares.", "zero_of_the_shifts": "The blank only adds HfO₂ to HfO₂, which should shift nothing, yet its vacuum step lies 0.26 ± 0.05 V from that of the stack with no layer, for an unknown cause. So the zero of these shifts is unsure by about that much, and those from the blank were mostly more negative than the measured ones.", "threshold_shift_of_all_cells_V": {"mean": -1.35, "standard_error": 0.097, "cells": 124, "mean_from_the_stack_with_no_layer": -1.085}, "r2SCAN": {"vacuum_step_hafnia_less_silica_eV": 1.317, "slab_gap_eV": 2.096, "highest_filled_state_shares": {"O": 0.65, "Si": 0.0, "Hf": 0.0, "Eu": 0.34, "Rb": 0.0}, "lowest_empty_state_shares": {"O": 0.56, "Si": 0.43, "Hf": 0.0, "Eu": 0.02, "Rb": 0.0}, "threshold_shift_V": -2.732, "largest_force_left_eV_per_angstrom": 0.339, "dopants": {"Eu": {"effective_coordination_number": 5.2, "oxygen_bond_angstrom": 2.285, "share_of_its_oxygens_on_Si": 0.3, "share_of_its_oxygens_on_Hf": 0.7}, "Rb": {"effective_coordination_number": 5.28, "oxygen_bond_angstrom": 2.912, "share_of_its_oxygens_on_Si": 0.41, "share_of_its_oxygens_on_Hf": 0.53}}, "Si_O_Si_bridges": 44, "oxygens_on_one_Si": 7, "O_O_bonds": 0}, "structure_from_the_learned_potentials": {"cell_angstrom": [10.5, 10.5, 29.0], "elements": "O O O O O Si Si O Si Si Si O Si Si O O O Si O Si Si O O Si Si Si O O O O O Si O O O O O O O O Si O O O Si O O O O O O O O Si O O O Si Si O Si Si Si O Si O Si O O O O O Hf O O O Hf O Hf O O O O O O O Hf O O O Hf Hf O O O O Hf O O O O O O Hf Hf O Hf O Hf O O Hf O O Hf Hf O O Hf O Hf O Hf O Hf O Hf O O Hf O Hf O O Hf O O O O O O O Hf Hf O Eu O O O Rb Eu Rb O Eu O O Rb Eu O Rb", "tags": "1010110000001111001011010011000100110011101000010101110010110100101101102112222212121122122122212121111111122221112221122112111222121212212112111111111111111111", "positions_angstrom": [[9.736, 7.292, 10.222], [6.463, 9.793, 5.096], [8.283, 6.193, 12.007], [7.145, 3.904, 5.476], [6.352, 4.588, 12.351], [9.415, 0.743, 8.889], [5.062, 9.721, 5.934], [4.737, 3.018, 6.02], [2.286, 0.317, 6.013], [1.471, 7.931, 7.282], [6.609, 5.971, 8.369], [3.157, 4.156, 7.75], [9.37, 0.297, 16.498], [9.616, 5.871, 11.144], [1.433, 8.101, 8.924], [8.134, 10.181, 15.667], [5.326, 6.929, 7.994], [5.747, 4.28, 6.211], [2.417, 5.839, 9.78], [3.699, 2.698, 7.209], [0.233, 8.518, 10.134], [4.822, 3.433, 10.768], [3.79, 0.089, 5.377], [5.206, 3.424, 12.383], [8.681, 3.822, 6.044], [6.807, 9.943, 8.363], [10.138, 9.956, 9.701], [3.932, 8.071, 10.256], [4.597, 8.189, 5.824], [6.177, 4.528, 7.762], [0.676, 4.201, 8.388], [3.954, 2.353, 9.953], [8.748, 3.639, 7.664], [8.982, 10.395, 5.156], [10.413, 9.501, 16.566], [6.733, 5.779, 9.931], [1.889, 9.407, 6.725], [8.011, 6.479, 7.648], [9.816, 2.154, 9.59], [7.784, 0.613, 8.964], [2.157, 4.386, 9.007], [4.516, 2.015, 8.428], [9.85, 7.533, 14.354], [9.978, 0.842, 7.373], [9.97, 1.032, 5.757], [5.452, 10.163, 7.473], [8.366, 7.775, 5.334], [2.461, 3.091, 9.941], [2.732, 6.909, 7.03], [1.466, 8.199, 11.199], [0.962, 0.732, 5.149], [3.478, 0.416, 13.442], [3.792, 1.007, 10.815], [2.496, 7.409, 10.166], [9.45, 2.54, 5.397], [2.49, 1.681, 6.887], [5.88, 7.262, 11.766], [7.912, 9.303, 5.674], [5.41, 8.53, 10.874], [6.373, 8.996, 9.632], [9.066, 6.73, 6.388], [6.772, 5.914, 11.544], [4.341, 6.862, 6.685], [4.889, 5.607, 5.78], [4.494, 0.613, 12.274], [9.337, 5.275, 5.706], [9.733, 3.674, 8.942], [5.335, 9.749, 11.908], [0.046, 7.358, 6.718], [0.312, 5.421, 12.05], [9.237, 4.7, 10.055], [7.828, 9.237, 7.308], [9.579, 9.47, 22.364], [1.17, 4.536, 18.599], [6.126, 4.472, 18.343], [0.192, 0.72, 22.085], [6.91, 7.719, 23.455], [5.759, 2.47, 23.895], [4.319, 2.468, 22.375], [2.951, 9.461, 23.837], [9.386, 9.496, 20.264], [0.507, 5.97, 23.9], [1.269, 7.446, 18.576], [5.759, 5.973, 23.895], [8.576, 4.099, 14.674], [9.333, 2.365, 20.212], [6.911, 4.22, 23.46], [2.95, 5.964, 23.848], [4.134, 9.505, 20.29], [0.192, 4.218, 22.088], [9.576, 2.47, 22.367], [2.897, 7.791, 19.746], [2.914, 0.718, 21.89], [5.439, 4.218, 22.079], [2.95, 2.46, 23.854], [9.767, 5.906, 16.5], [9.578, 5.97, 22.363], [4.18, 2.468, 20.192], [0.507, 2.467, 23.904], [9.248, 7.826, 18.273], [6.713, 6.282, 19.803], [1.679, 9.443, 20.089], [4.279, 6.069, 16.368], [5.394, 2.479, 18.284], [10.328, 5.97, 18.345], [4.177, 8.012, 18.233], [0.213, 9.379, 18.676], [5.44, 7.716, 22.069], [4.322, 5.966, 22.374], [2.917, 7.706, 21.889], [8.198, 2.473, 23.832], [7.901, 7.882, 19.764], [6.814, 9.578, 20.163], [3.67, 5.907, 20.095], [1.659, 7.715, 23.474], [1.657, 4.215, 23.48], [8.167, 4.22, 21.876], [6.796, 2.571, 19.87], [5.577, 6.421, 17.752], [8.167, 0.724, 21.875], [6.908, 0.72, 23.458], [9.282, 5.939, 20.168], [2.694, 0.742, 19.715], [8.198, 9.47, 23.825], [2.85, 4.012, 19.641], [1.637, 2.437, 19.993], [7.943, 0.85, 19.78], [2.914, 4.207, 21.896], [0.508, 9.467, 23.902], [4.324, 9.466, 22.366], [9.165, 0.447, 18.179], [1.659, 0.716, 23.476], [9.905, 1.764, 16.145], [0.195, 7.72, 22.08], [7.655, 4.427, 19.8], [5.759, 9.47, 23.888], [8.199, 5.974, 23.827], [1.278, 0.587, 18.265], [8.169, 7.718, 21.873], [6.574, 0.747, 18.179], [3.611, 3.472, 17.826], [5.437, 0.72, 22.073], [7.691, 4.27, 16.363], [5.411, 9.642, 18.704], [5.656, 1.81, 12.563], [0.091, 2.476, 18.355], [4.091, 0.67, 18.186], [7.03, 6.137, 16.324], [6.135, 2.928, 16.337], [5.486, 0.354, 15.406], [8.672, 7.909, 16.008], [1.632, 2.676, 12.87], [6.691, 8.22, 17.93], [3.581, 4.261, 15.64], [1.653, 4.554, 14.956], [4.129, 3.74, 13.485], [8.395, 1.632, 13.638], [10.31, 5.448, 14.35], [8.825, 4.14, 18.148], [1.939, 8.641, 14.872]]}, "structure_after_r2SCAN": {"cell_angstrom": [10.5, 10.5, 29.0], "elements": "O O O O O Si Si O Si Si Si O Si Si O O O Si O Si Si O O Si Si Si O O O O O Si O O O O O O O O Si O O O Si O O O O O O O O Si O O O Si Si O Si Si Si O Si O Si O O O O O Hf O O O Hf O Hf O O O O O O O Hf O O O Hf Hf O O O O Hf O O O O O O Hf Hf O Hf O Hf O O Hf O O Hf Hf O O Hf O Hf O Hf O Hf O Hf O O Hf O Hf O O Hf O O O O O O O Hf Hf O Eu O O O Rb Eu Rb O Eu O O Rb Eu O Rb", "tags": "1010110000001111001011010011000100110011101000010101110010110100101101102112222212121122122122212121111111122221112221122112111222121212212112111111111111111111", "positions_angstrom": [[9.732, 7.366, 10.041], [6.463, 9.793, 5.096], [8.372, 6.332, 11.921], [7.145, 3.904, 5.476], [6.521, 4.612, 12.248], [9.408, 0.77, 8.895], [5.062, 9.721, 5.934], [4.737, 3.018, 6.02], [2.286, 0.317, 6.013], [1.471, 7.931, 7.282], [6.609, 5.971, 8.369], [3.157, 4.156, 7.75], [9.797, 1.52, 16.183], [9.656, 5.987, 11.003], [1.456, 8.131, 8.913], [8.558, 11.436, 15.331], [5.326, 6.929, 7.994], [5.747, 4.28, 6.211], [2.456, 5.864, 9.728], [3.699, 2.698, 7.209], [0.236, 8.588, 10.15], [4.826, 3.544, 10.693], [3.79, 0.089, 5.377], [5.291, 3.523, 12.285], [8.681, 3.822, 6.044], [6.807, 9.943, 8.363], [10.157, 10.018, 9.69], [3.945, 8.076, 10.267], [4.597, 8.189, 5.824], [6.177, 4.528, 7.762], [0.676, 4.201, 8.388], [3.96, 2.4, 9.959], [8.748, 3.639, 7.664], [8.982, 10.395, 5.156], [10.833, 10.721, 16.266], [6.762, 5.847, 9.919], [1.889, 9.407, 6.725], [8.011, 6.479, 7.648], [9.788, 2.184, 9.589], [7.775, 0.635, 8.926], [2.162, 4.396, 9.015], [4.516, 2.015, 8.428], [10.005, 8.506, 13.742], [9.978, 0.842, 7.373], [9.97, 1.032, 5.757], [5.452, 10.163, 7.473], [8.366, 7.775, 5.334], [2.455, 3.092, 9.93], [2.732, 6.909, 7.03], [1.477, 8.255, 11.181], [0.962, 0.732, 5.149], [3.736, 0.593, 13.546], [3.86, 1.071, 10.843], [2.501, 7.421, 10.181], [9.45, 2.54, 5.397], [2.49, 1.681, 6.887], [5.905, 7.299, 11.777], [7.912, 9.303, 5.674], [5.418, 8.564, 10.886], [6.372, 9.002, 9.621], [9.066, 6.73, 6.388], [6.858, 6.01, 11.523], [4.341, 6.862, 6.685], [4.889, 5.607, 5.78], [4.627, 0.713, 12.28], [9.337, 5.275, 5.706], [9.732, 3.691, 8.944], [5.368, 9.805, 11.88], [0.046, 7.358, 6.718], [0.451, 5.667, 11.813], [9.219, 4.727, 10.04], [7.828, 9.237, 7.308], [9.963, 10.781, 22.06], [1.558, 5.896, 18.39], [6.529, 5.724, 18.046], [0.576, 2.031, 21.78], [7.294, 9.03, 23.151], [6.143, 3.781, 23.59], [4.704, 3.779, 22.07], [3.335, 10.772, 23.532], [9.762, 10.815, 19.957], [0.891, 7.281, 23.596], [1.664, 8.764, 18.297], [6.144, 7.284, 23.59], [8.86, 5.228, 14.596], [9.703, 3.682, 19.877], [7.295, 5.531, 23.156], [3.334, 7.275, 23.544], [4.504, 10.787, 19.992], [0.576, 5.529, 21.783], [9.96, 3.781, 22.062], [3.276, 9.095, 19.474], [3.298, 2.029, 21.585], [5.824, 5.529, 21.774], [3.335, 3.771, 23.549], [10.483, 7.359, 16.146], [9.962, 7.281, 22.059], [4.562, 3.775, 19.923], [0.891, 3.778, 23.6], [9.625, 9.113, 17.996], [7.106, 7.561, 19.486], [2.047, 10.736, 19.812], [4.75, 7.268, 16.055], [5.734, 3.731, 18.106], [10.724, 7.309, 18.051], [4.545, 9.292, 17.933], [0.591, 10.665, 18.395], [5.825, 9.027, 21.764], [4.706, 7.277, 22.069], [3.301, 9.017, 21.584], [8.582, 3.784, 23.528], [8.287, 9.174, 19.48], [7.202, 10.864, 19.879], [4.077, 7.222, 19.788], [2.043, 9.026, 23.169], [2.042, 5.526, 23.176], [8.551, 5.531, 21.571], [7.199, 3.868, 19.592], [5.963, 7.71, 17.504], [8.551, 2.035, 21.571], [7.292, 2.031, 23.153], [9.658, 7.235, 19.881], [3.057, 2.025, 19.445], [8.582, 10.781, 23.52], [3.208, 5.33, 19.406], [2.023, 3.729, 19.695], [8.344, 2.137, 19.488], [3.299, 5.518, 21.592], [0.892, 10.778, 23.597], [4.708, 10.777, 22.062], [9.541, 1.721, 17.847], [2.044, 2.027, 23.171], [10.444, 2.93, 15.778], [0.579, 9.031, 21.775], [8.07, 5.717, 19.516], [6.144, 10.781, 23.583], [8.583, 7.285, 23.523], [1.674, 1.851, 17.981], [8.553, 9.029, 21.568], [6.946, 2.039, 17.934], [3.952, 4.732, 17.62], [5.822, 2.031, 21.768], [7.878, 5.488, 16.193], [5.8, 10.92, 18.447], [5.796, 1.934, 12.417], [0.504, 3.799, 18.006], [4.471, 1.954, 17.939], [7.464, 7.41, 16.127], [6.329, 4.153, 16.078], [5.859, 1.501, 15.272], [9.093, 9.107, 15.564], [1.855, 2.752, 13.844], [7.05, 9.508, 17.659], [4.059, 5.331, 15.44], [2.125, 5.714, 14.708], [4.329, 3.924, 13.462], [8.704, 2.89, 13.314], [10.659, 6.443, 14.07], [9.209, 5.521, 17.802], [2.631, 9.121, 15.349]]}, "run_times": ["melt and quench of 2 cells with the learned potential PET-MAD, 64 runs (160 atoms): 1,997 to 6,272 s each on 4 vCPUs (AMD EPYC, Intel Xeon).", "r²SCAN relaxation in VASP, 124 runs (160 atoms): 859 to 5,820 s each on 16 vCPUs (AMD EPYC, Intel Xeon).", "HSE06 single point in VASP, 4 runs (160 atoms): 1,174 to 1,704 s each on 16 vCPUs (AMD EPYC).", "r²SCAN relaxation in VASP, with no result as it passed its time limit: 24,004 s on 16 vCPUs (AMD EPYC)."]}